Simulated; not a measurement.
{"film": "amorphous HfSiO₄", "gas": "O₂", "method": "Plane-wave PAW DFT in VASP 6.6.1, at Γ, in fixed periodic cells with one neutral molecule or atom of the gas. The learned potential PET-MAD-S 1.6, with D3, proposed the sites and paths, and chose the optimiser's steps. It knows no spin, so it was shown N₂ in place of O₂. The search can therefore miss places where O₂ takes an electron from the film or reacts with it. Any structure here was then relaxed on r²SCAN+rVV10's own forces, with a cutoff of 400 eV and VASP's standard PAW datasets for most non-metals. Those settings also gave the vibrations, and leave multiple bonds such as N₂'s about 1% too long. Energies are single points at those structures, with more accurate datasets and a cutoff of 600 eV, in r²SCAN+rVV10, rev-vdW-DF2, PBE0-D3(BJ) and r²SCAN. The last lacks long-range dispersion, and any of them may prefer another site or path than the first's. O₂ is held in its triplet. Energies have no zero-point or thermal term, unless they say so.", "cells": "The film is modelled by 6 periodic cells, with no surface, which were chosen from 8 for a low energy, a wide gap and few dangling bonds. First the learned potential PET-MAD-S 1.6 quenched them from the melt at a median of about 70 K/ps, with springs to keep hot anions from pairing. r²SCAN, in an earlier build of our DFT code, then aged each by keeping whichever of over 100 local disturbances lowered it, and r²SCAN+rVV10 relaxed it to zero stress. This case tried 5 of them, with their atoms relaxed again in VASP.", "check_against_measurements": "This case has no verdict of its own. r²SCAN+rVV10's medians, with zero-point energy, were compared with measurements by marks that were set beforehand. Plain, melt-quenched amorphous SiO₂ passes, against silica glass. For He, Ne, H₂, O₂, Ar and N₂ the barriers to diffusion are off by 0.11 eV (14%) on average, and the permeabilities, at 200 to 1,000 °C, by a factor of 5. With Kr too, the permeabilities' activation energies are off by 0.16 eV (19%). Ar's barriers are too high, and O₂'s and N₂'s too low. SiO₂ of ordinary density that was built by bond switching is too open: its permeabilities are about 30 times too high, and their activation energies just miss their mark of 25%. A looser set of four barriers to diffusion, whose real films may differ from these cells, is off by 44%, and misses its mark of 35%. He's in amorphous ZrSiO₄ is within 1%, and water's is too low by under 10% in SiO₂ and by about a quarter in porous SiCOH, but H₂'s in hydrogenated carbon is six times too high. Against membranes that probably have pores or defects, with no mark, the activation energies of He and H₂ in SiC:H are six to eight times too high, and in the most methylated SiCOH, He's is about 20% too high and CO₂'s a third of the measured one. So a deposited film may pass a gas far more easily than these cells do.", "known_errors": "These are of the barrier to permeation in r²SCAN+rVV10, with percentages of the values' mean size. A case's cells scatter by 0.42 eV (37%) on average, as a standard deviation, so a median of five is itself rough. In cells of 22 films, nearly all of light elements, eight k-points or single points in a second code (our DFT code) each moved it by under 0.01 eV (under 1%) on average. Relaxing at the final settings moved it by 0.02 eV (1%), mostly through one cell that fell by a fifth. In the learned potential, eight copies of the cell with one molecule lowered it by 0.04 eV (3%) on average, and by up to 0.12 eV, in the 20 that converged. A harder search from another seed gave the same value, to 0.03 eV, in 24 of 28 cells, a lower one in two, a higher one in one, and no path in one. ", "film_alone": {"atoms_in_a_cell": {"Hf": 18, "O": 72, "Si": 18}, "density_g_per_cm3": 5.44, "median_gap_at_Γ_eV": {"r²SCAN+rVV10": 4.67, "rev-vdW-DF2": 4.16, "PBE0-D3(BJ)": 6.6, "r²SCAN": 4.69}}, "definitions": "A cell's path is the lowest that was found on which the gas can go on without end, in any one direction, through the periodic film. A window is a narrow place between two voids, and a top is a maximum of the energy along a path. The barrier to permeation is the highest top's energy minus the free gas's, and is negative where the whole path lies below that. The barrier to diffusion is that top's energy minus the cell's lowest site's, for a gas that has come to equilibrium among the sites. The gas has to stay whole, with no new covalent bond, though it may bind to a metal's ion, and H₂O, NH₃, HF and H₂ to any cation. Nothing here includes pinholes, cracks, grain boundaries, pores wider than a cell or transport after a reaction, any of which can carry far more in a real film. The potential searched the windows, dropping any hop in which the gas reacts, and it alone shows that a path joins up. DFT converged those of its tops that could be the highest, and their rivals, and then relaxed to both sides of the highest. A ring is a loop of the film's bonds at that top. The gas is followed in straight lines from the top to the minima on both sides, and may cross the smallest ring well before or after the top, which counts only if that ring is still whole. A larger ring is also named if one was found around the gas at the top. A top's lowest vibration is taken for the one along the path, and is left out. The gas's vibrations are harmonic, with the film held. One whose force constant is negative or under 0.05 eV/Å² is listed as soft, and is raised to that wherever it's used. The film's strain energy is that of its atoms as they stand, with the gas taken away, minus the relaxed film's. Two of the film's atoms count as bonded up to 0.33 Å beyond their covalent radii's sum, but not a metal to a metal, Si or Ge, nor two cations that only share an edge. A bond is listed as broken or made only if their distance also changes by more than 0.5 Å.", "cells_with_a_value": 5, "doubts": ["Some of these results are doubtful; see the notes after them."], "median_barrier_to_permeation_eV": {"r²SCAN+rVV10": 1.29, "rev-vdW-DF2": 1.5, "PBE0-D3(BJ)": 1.49, "r²SCAN": 1.58}, "methods_with_dispersion_agree_on_that": {"on_the_sign": true, "spread_eV": 0.21, "as_a_percent_of_r²SCAN+rVV10's": 16}, "median_barrier_to_diffusion_eV": {"r²SCAN+rVV10": 1.49, "rev-vdW-DF2": 1.53, "PBE0-D3(BJ)": 1.49, "r²SCAN": 1.5}, "r²SCAN+rVV10's_medians_with_the_gas's_zero-point_energy_eV": {"permeation": 1.35, "diffusion": 1.51}, "rough_permeability": {"about": "By transition-state theory at each cell's highest top alone: (kT/h) × (q_top/q_gas) × exp(−E/kT) × L²/(3V) ÷ RT. E is the barrier to permeation with no zero-point energy, L the path's repeat and V the cell's volume. q_top is the partition function of the gas's vibrations there, less the lowest, and q_gas the free ideal gas's in a unit volume, both from the bottoms of their wells. Every method takes r²SCAN+rVV10's vibrations. For a dilute gas, the flux through a film is this times the difference in pressure, divided by the thickness. It leaves out other paths and tops, tunnelling, the film's own motion and any change in the film on heating. It's therefore uncertain by a power of ten at best, and by many where the barrier is high, the film is cold or the cells differ.", "median_log10_of_mol_per_m_s_Pa": {"25 °C": {"r²SCAN+rVV10": -38.3, "rev-vdW-DF2": -41.7, "PBE0-D3(BJ)": -41.6, "r²SCAN": -43.2}, "200 °C": {"r²SCAN+rVV10": -29.9, "rev-vdW-DF2": -32.0, "PBE0-D3(BJ)": -31.9, "r²SCAN": -32.9}, "400 °C": {"r²SCAN+rVV10": -25.5, "rev-vdW-DF2": -27.0, "PBE0-D3(BJ)": -27.0, "r²SCAN": -27.7}, "900 °C": {"r²SCAN+rVV10": -21.0, "rev-vdW-DF2": -21.8, "PBE0-D3(BJ)": -21.9, "r²SCAN": -22.3}}, "r²SCAN+rVV10's_in_each_cell": {"25 °C": [-39.9, -38.3, -39.8, -28.3, -31.5], "200 °C": [-30.8, -29.9, -30.7, -23.4, -25.5], "400 °C": [-26.1, -25.5, -26.1, -20.8, -22.4], "900 °C": [-21.3, -21.0, -21.3, -18.1, -19.2]}}, "by_cell": {"cell 1": {"search": "The potential tried 72 windows and relaxed 37 hops among 22 sites, in 31,985 force calls. The path repeats after 11.6 Å. DFT was run at 2 of its 2 tops, and at 7 of rival paths.", "highest_top": {"energy_above_the_free_gas_eV": {"r²SCAN+rVV10": 1.4, "rev-vdW-DF2": 1.6, "PBE0-D3(BJ)": 1.62, "r²SCAN": 1.72}, "r²SCAN+rVV10": {"it_is": "a converged saddle", "zero-point_energy_above_the_free_gas's_eV": 0.05, "gas's_wavenumbers_per_cm": [110, 140, 310, 340, 1610], "gas's_bonds_Å": [1.222], "nearest_contacts_Å": "O···O 2.37, O···O 2.48, O···Si 2.49, O···O 2.54, O···O 2.67, O···O 2.74", "gas's_Bader_charge": -0.05, "gas's_share_of_its_free_spin": 0.97, "from_its_centre_to_the_untouched_film's_nearest_atom_Å": 1.88, "film's_largest_move_Å": "O 0.69", "film's_strain_energy_eV": 0.8, "film's_bonds_changed": {"made": {"Hf–O": 1}}, "gas's_atoms_from_its_centre_Å": "O 0.48 0.01 0.37; O -0.48 -0.01 -0.37", "film's_atoms_within_4_Å_of_that_centre": "O 0.22 -2.31 -0.05; O -1.10 1.75 1.36; O 0.78 2.33 -0.44; Si 0.35 2.38 1.11; O -1.26 -1.87 -2.22; Si -1.04 -2.85 -0.91; O -1.89 1.47 -2.10; Hf 0.02 2.19 -2.32; Si 1.76 -2.66 0.21; O 0.38 0.40 -3.21; O 2.77 -1.52 0.78; O 1.26 1.96 2.39; O 1.32 -0.97 2.91; O -2.36 -2.86 -0.03; Si -2.65 2.14 1.59; O 3.05 -0.15 -2.48; Si 2.81 -1.42 2.41; O -3.28 2.26 0.10; Hf -1.81 -0.14 -3.55"}}, "barrier_to_diffusion_eV": {"r²SCAN+rVV10": 1.56, "rev-vdW-DF2": 1.64, "PBE0-D3(BJ)": 1.63, "r²SCAN": 1.6}, "the_step_across_that_top_in_r²SCAN+rVV10": {"gas's_move_Å": 6.9, "film's_largest_move_Å": 0.4, "smallest_ring_found_that_the_gas_passes_through": "Hf₃Si₄O₇", "top_above_the_minima_on_its_two_sides,_at_the_relaxations'_settings_eV": [0.95, 1.56]}}, "cell 2": {"search": "The potential tried 72 windows and relaxed 19 hops among 24 sites, in 23,026 force calls. The path repeats after 11.2 Å. DFT was run at 2 of its 6 tops, and at 0 of rival paths.", "highest_top": {"energy_above_the_free_gas_eV": {"r²SCAN+rVV10": 1.29, "rev-vdW-DF2": 1.5, "PBE0-D3(BJ)": 1.49, "r²SCAN": 1.58}, "r²SCAN+rVV10": {"it_is": "a converged saddle", "zero-point_energy_above_the_free_gas's_eV": 0.06, "gas's_wavenumbers_per_cm": [150, 170, 300, 330, 1590], "gas's_bonds_Å": [1.228], "nearest_contacts_Å": "O···O 2.37, O···O 2.40, O···O 2.62, O···O 2.74, O···Si 2.83, O···Si 2.87", "gas's_Bader_charge": -0.07, "gas's_share_of_its_free_spin": 0.98, "from_its_centre_to_the_untouched_film's_nearest_atom_Å": 1.89, "film's_largest_move_Å": "O 0.46", "film's_strain_energy_eV": 0.67, "film's_bonds_changed": "none", "gas's_atoms_from_its_centre_Å": "O 0.44 -0.14 -0.40; O -0.44 0.14 0.40", "film's_atoms_within_4_Å_of_that_centre": "O -1.69 -0.80 -1.42; O 1.12 1.78 1.10; O 1.72 -0.93 1.74; O -0.98 -2.53 0.65; Si 1.76 0.65 2.10; Si -1.37 -2.30 -0.95; O 0.41 2.64 -1.38; Si -1.64 0.29 -2.59; Si 1.16 3.00 0.05; O -2.07 1.71 -1.87; O -0.18 0.58 -3.25; Hf 1.02 -2.76 1.71; O -0.15 -2.90 -1.78; O 3.52 0.22 -0.80; O 0.85 0.70 3.47; O -0.51 -1.99 3.01; O 2.00 -3.18 0.04; Si -1.12 3.01 -1.94"}}, "barrier_to_diffusion_eV": {"r²SCAN+rVV10": 1.49, "rev-vdW-DF2": 1.53, "PBE0-D3(BJ)": 1.49, "r²SCAN": 1.5}, "the_step_across_that_top_in_r²SCAN+rVV10": {"gas's_move_Å": 4.0, "film's_largest_move_Å": 0.4, "smallest_ring_found_that_the_gas_passes_through": "HfSi₅O₆", "top_above_the_minima_on_its_two_sides,_at_the_relaxations'_settings_eV": [1.34, 0.76]}}, "cell 3": {"search": "The potential tried 71 windows and relaxed 15 hops among 21 sites, in 20,053 force calls. The path repeats after 11.5 Å. DFT was run at 2 of its 3 tops, and at 0 of rival paths.", "highest_top": {"energy_above_the_free_gas_eV": {"r²SCAN+rVV10": 1.4, "rev-vdW-DF2": 1.53, "PBE0-D3(BJ)": 1.8, "r²SCAN": 1.71}, "r²SCAN+rVV10": {"it_is": "a converged saddle", "zero-point_energy_above_the_free_gas's_eV": 0.04, "gas's_wavenumbers_per_cm": [130, 150, 270, 300, 1500], "gas's_bonds_Å": [1.235], "nearest_contacts_Å": "O···O 2.44, O···Hf 2.45, O···O 2.51, O···Hf 2.55, O···O 2.57, O···O 2.95", "gas's_Bader_charge": -0.1, "gas's_share_of_its_free_spin": 0.93, "from_its_centre_to_the_untouched_film's_nearest_atom_Å": 1.56, "film's_largest_move_Å": "O 0.96", "film's_strain_energy_eV": 1.12, "film's_bonds_changed": "none", "gas's_atoms_from_its_centre_Å": "O 0.09 0.58 0.19; O -0.09 -0.58 -0.19", "film's_atoms_within_4_Å_of_that_centre": "O -1.29 0.89 -1.79; O 1.50 -0.66 1.85; Hf 0.03 0.33 2.63; Hf -0.12 -0.50 -2.74; O -1.56 -0.75 2.36; Si -2.54 1.40 -0.95; O 0.82 -2.14 -2.02; O 1.47 0.64 -2.70; Si 2.69 -1.32 1.01; O -3.16 0.20 -0.05; O 3.25 -0.30 -0.09; O 2.22 -2.64 0.21; O -0.21 2.32 2.56; O -2.19 2.72 -0.07; Si 1.88 -3.16 -1.28"}}, "barrier_to_diffusion_eV": {"r²SCAN+rVV10": 1.76, "rev-vdW-DF2": 1.79, "PBE0-D3(BJ)": 2.03, "r²SCAN": 1.8}, "the_step_across_that_top_in_r²SCAN+rVV10": {"gas's_move_Å": 4.5, "film's_largest_move_Å": 0.4, "smallest_ring_found_that_the_gas_passes_through": "Hf₃Si₄O₇", "top_above_the_minima_on_its_two_sides,_at_the_relaxations'_settings_eV": [1.02, 1.54]}}, "cell 4": {"search": "The potential tried 72 windows and relaxed 19 hops among 24 sites, in 20,511 force calls. The path repeats after 16.3 Å. DFT was run at 2 of its 7 tops, and at 2 of rival paths.", "highest_top": {"energy_above_the_free_gas_eV": {"r²SCAN+rVV10": 0.74, "rev-vdW-DF2": 0.82, "PBE0-D3(BJ)": 0.98, "r²SCAN": 1.04}, "r²SCAN+rVV10": {"it_is": "a converged saddle", "zero-point_energy_above_the_free_gas's_eV": 0.05, "gas's_wavenumbers_per_cm": [150, 170, 230, 250, 1600], "gas's_bonds_Å": [1.228], "nearest_contacts_Å": "O···O 2.42, O···O 2.61, O···O 2.65, O···O 2.75, O···O 2.76, O···Si 2.87", "gas's_Bader_charge": -0.04, "gas's_share_of_its_free_spin": 0.98, "from_its_centre_to_the_untouched_film's_nearest_atom_Å": 1.45, "film's_largest_move_Å": "O 1.23", "film's_strain_energy_eV": 0.5, "part_of_that_which_stays_once_the_film_is_relaxed_without_the_gas_eV": 0.26, "film's_bonds_changed": {"made": {"Hf–O": 1, "Si–O": 1}}, "gas's_atoms_from_its_centre_Å": "O 0.36 0.36 0.35; O -0.36 -0.36 -0.35", "film's_atoms_within_4_Å_of_that_centre": "O -1.86 -0.01 1.51; O 1.53 0.16 -2.08; O 1.33 -2.17 0.58; O -0.71 1.60 -2.26; Si 0.93 1.73 -2.11; Hf 2.25 -1.62 -1.22; O 1.29 2.65 -0.85; O -0.26 -1.71 2.71; Si -1.53 -0.74 2.90; Si 1.18 -2.27 2.23; O -0.35 -3.26 -1.16; Si -3.17 0.92 1.26; O -2.73 2.34 0.68"}}, "barrier_to_diffusion_eV": {"r²SCAN+rVV10": 1.08, "rev-vdW-DF2": 1.09, "PBE0-D3(BJ)": 1.22, "r²SCAN": 1.15}, "the_step_across_that_top_in_r²SCAN+rVV10": {"gas's_move_Å": 4.9, "film's_largest_move_Å": 0.3, "smallest_ring_found_that_the_gas_passes_through": "Hf₃Si₄O₇", "larger_ring_found_around_the_gas_at_the_top": "Hf₂Si₆O₈", "top_above_the_minima_on_its_two_sides,_at_the_relaxations'_settings_eV": [0.56, 0.63]}}, "cell 5": {"search": "The potential tried 71 windows and relaxed 11 hops among 22 sites, in 17,071 force calls. The path repeats after 11.7 Å. DFT was run at 1 of its 4 tops, and at 0 of rival paths.", "highest_top": {"energy_above_the_free_gas_eV": {"r²SCAN+rVV10": 0.9, "rev-vdW-DF2": 1.07, "PBE0-D3(BJ)": 1.15, "r²SCAN": 1.21}, "r²SCAN+rVV10": {"it_is": "a converged saddle", "zero-point_energy_above_the_free_gas's_eV": 0.05, "gas's_wavenumbers_per_cm": [130, 170, 260, 290, 1580], "gas's_bonds_Å": [1.23], "nearest_contacts_Å": "O···O 2.45, O···O 2.45, O···O 2.51, O···O 2.54, O···O 2.62, O···O 2.73", "gas's_Bader_charge": -0.09, "gas's_share_of_its_free_spin": 0.97, "from_its_centre_to_the_untouched_film's_nearest_atom_Å": 1.99, "film's_largest_move_Å": "O 0.51", "film's_strain_energy_eV": 0.39, "film's_bonds_changed": "none", "gas's_atoms_from_its_centre_Å": "O -0.22 0.12 0.56; O 0.22 -0.12 -0.56", "film's_atoms_within_4_Å_of_that_centre": "O -1.36 1.58 -1.35; O 0.83 -2.49 0.00; O 0.70 2.53 0.11; O 0.33 -1.58 2.23; O 2.67 -0.79 -0.55; Si -2.50 0.46 -1.45; O -1.95 -0.97 -1.97; Si -0.74 2.82 -0.55; Hf 2.21 -1.52 1.28; O -2.97 0.17 0.08; O 2.59 0.42 1.89; Hf 2.16 2.42 1.38; O 0.80 2.03 2.92; O -2.23 -2.71 1.17; Hf -0.23 -3.46 1.50; Hf -3.30 -0.92 1.61; O -1.75 3.31 0.62; Si 3.74 0.36 -0.80"}}, "barrier_to_diffusion_eV": {"r²SCAN+rVV10": 1.31, "rev-vdW-DF2": 1.38, "PBE0-D3(BJ)": 1.37, "r²SCAN": 1.36}, "the_step_across_that_top_in_r²SCAN+rVV10": {"gas's_move_Å": 4.5, "film's_largest_move_Å": 0.3, "smallest_ring_found_that_the_gas_passes_through": "Hf₄Si₂O₆", "top_above_the_minima_on_its_two_sides,_at_the_relaxations'_settings_eV": [0.8, 0.47]}}}, "notes_on_the_results": {"doubts": ["At cell 1's highest top, the film's relaxation with the gas taken out failed, so that energy may include a settling of the film's own."]}, "run_times": ["r²SCAN+rVV10 relaxation and vibrations of the free gas, in VASP (2 atoms): 442 s on 16 vCPUs (AMD EPYC).", "single points in r²SCAN+rVV10, then rev-vdW-DF2, then r²SCAN, then PBE0-D3(BJ), in VASP, 16 runs (2 to 110 atoms): 340 to 7,152 s each on 16 vCPUs (AMD EPYC, Intel Xeon).", "r²SCAN+rVV10 relaxation of the film alone, in VASP, 10 runs (108 atoms): 338 to 1,713 s each on 16 vCPUs (AMD EPYC, Intel Xeon).", "the search for sites and paths with the learned potential PET-MAD-S 1.6, 5 runs (110 atoms): 3,129 to 6,012 s each on 16 vCPUs (AMD EPYC).", "r²SCAN+rVV10 relaxation of the gas at a site, in VASP, 11 runs (110 atoms): 589 to 1,671 s each on 16 vCPUs (AMD EPYC, Intel Xeon).", "r²SCAN+rVV10 search for the saddle at a top, in VASP, 18 runs (110 atoms): 977 to 3,167 s each on 16 vCPUs (AMD EPYC, Intel Xeon).", "r²SCAN+rVV10 relaxations from both sides of the highest top, in VASP, 5 runs (110 atoms): 3,951 to 6,970 s each on 16 vCPUs (AMD EPYC, Intel Xeon).", "single points in r²SCAN+rVV10, in VASP, 10 runs (108 atoms): 295 to 548 s each on 16 vCPUs (AMD EPYC, Intel Xeon).", "r²SCAN+rVV10 vibrations of the gas in the held film, in VASP, 10 runs (110 atoms): 1,491 to 2,564 s each on 16 vCPUs (AMD EPYC, Intel Xeon).", "a relaxation of the film alone, in VASP, with no result: 652 s on 16 vCPUs (Intel Xeon)."]}